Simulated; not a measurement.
{"formula": "CsPO2F2", "space_group": "Pnma", "property": "band gap under pressure", "method": {"name": "r²SCAN, from cells of slightly less and more volume with the shape and atoms relaxed, at 0 K", "program": "dft", "known_error": "In our tests of r²SCAN on nine mostly stiff crystals without moments, the gap's dE/d ln V was on average 1.0 eV from the measured one and its dE/dP 7 meV per GPa, though a soft crystal's error per GPa can be many times that."}, "notes": ["The remaining notes are on the crystal's structure and ground state.", "The gap in r²SCAN is typically 20 to 30% too narrow, by our tests."], "structure": {"cell": {"a": 8.315, "b": 6.882, "c": 8.019}, "sites": [["Cs", "4c", 0.1328, 0.25, 0.1432], ["P", "4c", 0.1197, 0.25, 0.6814], ["O", "8d", 0.1188, 0.0619, 0.7699], ["F", "4c", 0.2643, 0.25, 0.5535], ["F", "4c", 0.4811, 0.25, 0.9528]], "relaxed_in": "r²SCAN", "starting_structure": "a measured one from the Crystallography Open Database"}, "values": {"gap_slope_with_pressure_meV_per_GPa": 161, "gap_slope_with_log_volume_eV": -2.43, "least_direct_gap_slope_with_log_volume_eV": -2.42, "hydrostatic_bulk_modulus_GPa": 15.1}, "ground_state": {"method": "r²SCAN", "program": "dft", "energy_above_hull_meV_per_atom": 0, "band_gap_eV": 6.16, "magnetic_order": "none"}, "notes_on_the_results": {"notes": ["With 2% less and more volume (steps of 0.02 in ln V), and the shape and atoms relaxed, the pressure changes by +0.33 and −0.27 GPa, which is a bulk modulus of 15.1 GPa. Each 1% of volume changes a by 0.59%, b by 0.02% and c by 0.39%.", "The r²SCAN gap changes by +49 meV when squeezed and by −48 meV when stretched, so dE/d ln V is −2.43 eV and dE/dP is 161.1 meV per GPa.", "The least direct gap changes by +50 meV when squeezed and by −47 meV when stretched, so its dE/d ln V is −2.42 eV and its dE/dP is 160.7 meV per GPa."]}, "run_times": {"this_property": ["r²SCAN relaxation in a fixed cell, 8 runs (24 atoms, 96 k-points): from 13 s (1 step) to 43 s (6 steps) on 16 vCPUs (AMD EPYC), summing to 3.3 min.", "r²SCAN single point with band energies, 3 runs (24 atoms, 24 k-points): from 11 s (bands at 31 k-points) to 15 s (bands at 47 k-points) on 16 vCPUs (AMD EPYC), summing to 40 s.", "Together these used 63 vCPU-minutes."]}}